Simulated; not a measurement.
{"formula": "Na2PtF6", "space_group": "P321", "property": "elastic stiffness", "method": {"name": "r²SCAN, from the stresses under strains of about 1% with the atoms relaxed, at 0 K", "program": "dft", "known_error": "In our tests of r²SCAN on semiconductors and insulators without moments, the bulk modulus was typically 6% from the measured one (167 crystals), and the shear modulus 4%, mostly too high (57)."}, "notes": ["The constants are the independent ones, in Voigt's notation, with x along a and y in the plane of a and b.", "The first three moduli are a polycrystal's, as Hill's means of Reuss's and Voigt's bounds, and they give the sound speeds and the Debye temperature. The hydrostatic bulk modulus is a single crystal's, in the limit of zero pressure. The minimum conductivity is Cahill's estimate of what vibrations alone would carry in the same solid fully disordered, at high temperature, and isn't the crystal's.", "An elastically stable crystal can still have unstable vibrations.", "The values leave out spin–orbit coupling.", "The remaining notes are on the crystal's structure and ground state.", "In our tests on compounds of Rh, Ir, Pd, Pt or Au with oxygen or a halogen, the gap in r²SCAN was typically 30 to 50% narrower than HSE06's, which may itself be too wide.", "With spin–orbit coupling a gap in r²SCAN is usually too narrow, so it needn't be nearer the real one than the gap without."], "values": {"bulk_modulus_GPa": 34.3, "shear_modulus_GPa": 12.1, "young_modulus_GPa": 32.5, "poisson_ratio": 0.34, "elastically_stable": true, "elastic_constants_GPa": {"C11": 54.1, "C12": 28.2, "C13": 29.2, "C33": 35.7, "C44": 16.6, "C14": -0.3}, "density_g_per_cm3": 4.62, "hydrostatic_bulk_modulus_GPa": 33.4, "bulk_modulus_bounds_GPa": [33.4, 35.2], "shear_modulus_bounds_GPa": [11.2, 13.0], "universal_anisotropy_index": 0.89, "bulk_over_shear_modulus": 2.83, "young_moduli_along_x_y_z_GPa": [29.6, 29.6, 15.0], "linear_compressibilities_along_x_y_z_per_TPa": [5.27, 5.27, 19.4], "longitudinal_sound_speed_km_per_s": 3.3, "transverse_sound_speed_km_per_s": 1.62, "mean_sound_speed_km_per_s": 1.82, "debye_temperature_K": 224, "minimum_lattice_thermal_conductivity_W_per_m_K": 0.62}, "structure": {"cell": {"a": 9.301, "c": 5.11}, "sites": [["Na", "3e", 0.3676, 0, 0], ["Na", "3f", 0.7014, 0, 0.5], ["Pt", "1a", 0, 0, 0], ["Pt", "2d", "1/3", "2/3", 0.4967], ["F", "6g", 0.095, 0.2016, 0.2086], ["F", "6g", 0.1348, 0.5849, 0.2821], ["F", "6g", 0.2208, 0.4671, 0.7107]], "relaxed_in": "r²SCAN", "starting_structure": "a calculated one from the Materials Project"}, "ground_state": {"method": "r²SCAN", "program": "dft", "energy_above_hull_meV_per_atom": 0, "magnetic_order": "none"}, "run_times": {"this_property": ["r²SCAN relaxation in a fixed cell for the elastic constants, 5 runs (27 atoms, 72 k-points): from 15 s (3 steps) to 43 s (4 steps) on 16 vCPUs, summing to 2.6 min."]}}